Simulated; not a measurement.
{"molecule": "MoO2Cl2(OMe2)", "what": "The cross section and rate for the ionisation of dichloro(dimethyl ether)dioxomolybdenum by electrons, with its polarisability, in the gas", "formula": "C2H6Cl2MoO3", "ligands": {"OMe2": "dimethyl ether"}, "about": "Each species is calculated as one molecule in vacuum, in its lowest form found. Molecules are chosen to fill series, and some have never been made.", "series": ["The ions of MoO2Cl2L (L neutral), in the gas"], "method": {"structure": "The lowest form found of the neutral, a singlet, from starts that the learned potential OrbMol-v2 proposed. It was relaxed in ωB97X-D3(BJ), in PySCF.", "cross_section": "The binary-encounter-Bethe (BEB) model of Kim and Rudd (Phys. Rev. A 50, 3954), a formula with no fitted constant, on the binding and kinetic energies of Hartree–Fock orbitals from PySCF 2.15.1. Those are in def2-TZVP. The level with the largest share (55%) of the orbital that ωB97X-D3(BJ)'s ion lacks is moved to ωB97M-V's vertical ionisation energy, as is any that lies above that, and the others keep Hartree–Fock's energies, which are often too deep. The rates depend strongly on those levels, so they're rougher than the peak. It's the total over all the ions that a collision gives, but leaves out excitation followed by autoionisation. Orbitals of like energies are listed together. Atoms beyond Ne have that basis uncontracted, and SBKJC core potentials, after Huo and Kim (Chem. Phys. Lett. 319, 576). Ionisation from those cores is left out.", "on_G₀W₀'s_levels": "The same sum, on ωB97X-D3(BJ)'s orbitals in that basis, with their binding energies from PySCF's G₀W₀ (density-fitted, by analytic continuation), and with no level moved. Each estimates a band of the photoelectron spectrum, without spin–orbit coupling, though beyond about 20 eV a real band often breaks up into satellites. Levels that DFT puts deeper than 40 eV only keep DFT's energies, and are marked so. A level's make-up is Löwdin's, in the free atoms' orbitals.", "dipole_and_polarisability": "ωB97M-V without its VV10 term, in PySCF, with all electrons in x2c-TZVPPall and diffuse functions. The polarisability is the electronic part alone, from the dipole in small static fields."}, "checks_against_measurements": ["On 1 measured peak cross section of a transition metal's compound, BEB on Hartree–Fock's levels is off by 0.30 Å² (2.0%), but that is too few to judge. BEB on G₀W₀'s levels is off by 9.7%.", "The rates, and the cross sections away from the peak, aren't checked.", "On 23 measured first photoelectron bands of transition metals' compounds (mostly closed shells), G₀W₀ is off by a mean of 0.25 eV (2.6%) and at most 0.7 eV, which passes the limit of 5% that was set beforehand. Their deeper levels aren't checked.", "On 16 measured polarisabilities (of hydrides, halides, three metallocenes and OsO4), ωB97M-V is off by a mean of 0.31 Å³ (3.6%), which passes the limit of 6% that was set beforehand, as do its trends. It had no case like this one, so this counts as unchecked."], "vertical_ionisation_energy_eV": {"ωB97M-V": 10.96, "PBE0-D3(BJ)": 10.57, "r²SCAN-D4": 10.2, "B2GP-PLYP-D3(BJ)": 10.97}, "Hartree–Fock_orbitals_[binding_eV,kinetic_eV,electrons]": [[12.5, 33.4, 2], [12.8, 28.1, 2], [12.9, 31.3, 2], [13.0, 44.9, 2, "moved to the ionisation energy"], [13.2, 33.9, 2], [13.7, 56.5, 2], [13.8, 40.3, 2], [14.3, 44.9, 2], [15.2, 36.0, 4], [15.9, 33.1, 2], [15.9, 44.5, 4], [16.3, 44.5, 2], [17.3, 57.3, 4], [18.6, 43.2, 2], [19.1, 37.6, 2], [19.5, 38.9, 2], [24.9, 41.9, 2], [27.3, 40.6, 2], [29.6, 15.9, 4], [34.6, 83.2, 4], [38.9, 68.2, 2], [56.1, 50.3, 6], [87.4, 33.2, 2], [307.6, 436.0, 4], [561.1, 794.6, 6]], "BEB_cross_section_Å²": {"12 eV": 0.089, "15 eV": 1.15, "20 eV": 4.8, "30 eV": 10.9, "50 eV": 16.5, "70 eV": 18.2, "100 eV": 18.3, "200 eV": 15.2, "500 eV": 9.2, "1000 eV": 5.65}, "its_peak": {"eV": 85, "Å²": 18.4}, "BEB_rate_coefficient_for_Maxwellian_electrons_m³_per_s": {"kT = 2 eV": {"value": 1.7e-16, "with_the_methods'_highest_and_lowest_ionisation_energies": [1.7e-16, 2e-16]}, "kT = 3 eV": {"value": 1.9e-15, "with_the_methods'_highest_and_lowest_ionisation_energies": [1.9e-15, 2.1e-15]}, "kT = 5 eV": {"value": 1.7e-14, "with_the_methods'_highest_and_lowest_ionisation_energies": [1.7e-14, 1.7e-14]}, "kT = 10 eV": {"value": 1e-13, "with_the_methods'_highest_and_lowest_ionisation_energies": [1e-13, 1.1e-13]}}, "on_G₀W₀'s_levels": {"G₀W₀_levels_[binding_eV,kinetic_eV,electrons,make-up]": [[11.3, 52.4, 2, "57% O 2p, 20% Cl 3p"], [11.6, 35.6, 2, "69% Cl 3p, 23% O 2p"], [11.6, 43.9, 2, "55% Cl 3p, 43% O 2p"], [11.8, 30.2, 2, "85% Cl 3p"], [12.0, 42.6, 4, "54% Cl 3p, 40% O 2p"], [12.6, 42.3, 2, "50% Cl 3p, 37% O 2p"], [12.8, 44.2, 2, "43% Cl 3p, 42% O 2p"], [13.8, 41.3, 2, "34% O 2p, 24% Cl 3p"], [14.3, 34.4, 2, "43% C 2p, 28% H 1s"], [14.3, 45.6, 2, "40% O 2p, 35% Mo 4d"], [14.6, 38.6, 2, "23% Cl 3p, 22% C 2p"], [14.6, 46.3, 2, "41% O 2p, 36% Mo 4d"], [14.7, 34.6, 2, "41% C 2p, 26% H 1s"], [15.0, 56.6, 4, "54% O 2p, 28% Mo 4d"], [17.2, 44.0, 2, "39% C 2p, 36% O 2p"], [17.3, 34.6, 2, "43% C 2p, 31% O 2p"], [17.6, 37.7, 2, "37% O 2p, 36% C 2p"], [22.3, 43.1, 2, "35% H 1s, 34% C 2s"], [24.4, 42.2, 2, "47% C 2s, 28% H 1s"], [24.9, 16.1, 4, "90% Cl 3s"], [28.5, 84.7, 4, "81% O 2s"], [33.1, 68.3, 2, "61% O 2s"], [49.3, 50.1, 6, "95% Mo 4p", "DFT's"], [76.3, 33.2, 2, "96% Mo 4s", "DFT's"], [281.5, 435.6, 4, "99% C 1s", "DFT's"], [524.4, 793.8, 6, "100% O 1s", "DFT's"]], "BEB_cross_section_Å²": {"12 eV": 0.134, "15 eV": 2.05, "20 eV": 6.74, "30 eV": 13.6, "50 eV": 19.7, "70 eV": 21.4, "100 eV": 21.2, "200 eV": 17.4, "500 eV": 10.4, "1000 eV": 6.38}, "its_peak": {"eV": 81, "Å²": 21.5}, "BEB_rate_coefficient_for_Maxwellian_electrons_m³_per_s": {"kT = 2 eV": 2.8e-16, "kT = 3 eV": 3e-15, "kT = 5 eV": 2.3e-14, "kT = 10 eV": 1.3e-13}, "agreement": "Its first level, at 11.32 eV, is 3% above ωB97M-V's vertical ionisation energy. Its peak is 17% above that on Hartree–Fock's levels, and its rate at kT = 3 eV is 52% above theirs."}, "in_ωB97M-V": {"dipole_moment_D": 4.46, "mean_polarisability_Å³": 15.4}, "atoms_in_ωB97X-D3(BJ)_Å": "Mo 0.000 0.000 0.000; O 1.335 0.981 0.023; O 0.571 -1.457 0.551; Cl -0.434 0.022 -2.235; Cl -1.269 1.094 1.553; C -2.358 -2.157 0.973; O -2.109 -1.250 -0.101; C -3.306 -0.609 -0.539; H -2.704 -1.610 1.867; H -1.417 -2.673 1.193; H -3.123 -2.890 0.667; H -4.028 -1.368 -0.883; H -3.748 -0.017 0.279; H -3.043 0.049 -1.376", "run_times": ["ωB97X-D3(BJ) relaxations of a neutral species, with its vibrations, and its single points in four functionals and with spin–orbit coupling, and its ions at that structure, its Hartree–Fock orbitals and its dipole in small fields, in PySCF (14 atoms): 1,368 s on 8 vCPUs (AMD EPYC).", "ωB97X-D3(BJ) single points of a neutral and its cation, with the neutral's Hartree–Fock orbitals and G0W0 levels, in PySCF (14 atoms): 199 s on 8 vCPUs (AMD EPYC)."]}